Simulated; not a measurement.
{"formula": "NaNi4(PO4)3", "space_group": "Pnnm", "property": "band gap", "method": {"name": "HSE06, without phonons or spin–orbit coupling", "program": "dft", "known_error": "In our tests on 44 magnetic insulators of 3d metals, HSE06 missed the measured gap, mostly an edge of absorption, by 0.7 eV on average, and was usually too wide."}, "notes": ["The least direct gap is taken within one spin.", "Excitations within a partly filled d shell can absorb light far below this gap.", "The remaining notes are on the crystal's structure and ground state.", "r²SCAN+U can choose the wrong magnetic order, or give one to a crystal that really has none."], "structure": {"cell": {"a": 9.477, "b": 16.073, "c": 6.113}, "sites": [["Na", "4g", 0.2214, 0.033, 0], ["Ni", "4g", 0.0385, 0.5922, 0], ["Ni", "4g", 0.4917, 0.6421, 0], ["Ni", "8h", 0.2467, 0.2971, 0.2511], ["P", "4g", 0.0432, 0.219, 0], ["P", "4g", 0.2925, 0.4651, 0], ["P", "4g", 0.4522, 0.1607, 0], ["O", "4g", 0.1039, 0.3109, 0], ["O", "4g", 0.1186, 0.7753, 0], ["O", "4g", 0.1323, 0.4793, 0], ["O", "4g", 0.3627, 0.5484, 0], ["O", "4g", 0.3851, 0.8287, 0], ["O", "4g", 0.3828, 0.2518, 0], ["O", "8h", 0.0985, 0.6141, 0.3], ["O", "8h", 0.1046, 0.1816, 0.2095], ["O", "8h", 0.1618, 0.9116, 0.2982]], "relaxed_in": "r²SCAN+U (U = 2.4 eV on Ni)", "starting_structure": "a calculated one from the Materials Project"}, "values": {"band_gap_eV": 4.44, "gap_type": "between opposite spins", "valence_top_at": "Γ", "conduction_bottom_at": "Γ", "least_direct_gap_eV": 4.79, "least_direct_gap_at": "Γ", "sizes_of_the_largest_moments_within_atomic_spheres_μB": {"Ni": 1.72}}, "ground_state": {"method": "r²SCAN+U", "program": "dft", "energy_above_hull_meV_per_atom": 20, "band_gap_eV": 3.33, "magnetic_order": "ferrimagnetic"}, "notes_on_the_results": {"notes": ["The valence top is in the majority spin, and the conduction bottom in the other."]}, "run_times": {"this_property": ["HSE06 single point with band energies (80 atoms, 6 k-points, bands at 2 k-points, spin-polarised): 1.8 min on 32 vCPUs (Intel Xeon)."]}}